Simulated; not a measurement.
{"step": "RuCl2* → RuCl* + Cl*", "face": "CsCl-type RuSi(110)", "about": "Part of a network of reactions for the thermal atomic layer deposition of RuSi on itself. The slab was cut from the crystal at rev-vdW-DF2's lattice (a = 2.931 Å), and is 6.3 Å thick, with its lowest 50% of atoms held and Ru and Si outermost. In rev-vdW-DF2 it had the lowest surface energy of 8 endings of 5 low-index faces that aren't polar, each in its smallest cell, at chemical potentials midway between those of the film's equilibria with its two neighbouring solids. In rev-vdW-DF2's tests of this slab with Cl, CO and an adatom, a finer k-mesh than the energies' moved an energy of adsorption by up to 0.03 eV (1.5%), a wider cell (where the site was the same) by 0.02 eV (1.1%), and more held layers by 0.04 eV (2.2%), where the percentages are of those energies' mean size. The film is taken to be this form of the crystal, though it may grow in another, or be amorphous.", "method": "Plane-wave PAW DFT in our DFT code. rev-vdW-DF2 made the structures and vibrations, from starts that learned potentials proposed, and r²SCAN+rVV10, optB88-vdW and RPBE are single points on those structures. optB88-vdW is close kin to rev-vdW-DF2, so their agreement shows little, and RPBE has no dispersion, so it binds large fragments too weakly. A star marks what is adsorbed. Each fragment is alone in its cell on a clean face, where a film that grows is crowded and rough. Energies are electronic, with no zero-point energy unless they say so. The slab is Ru32Si32, with its lowest 32 atoms held, in a cell of 0.97 nm² by 22.5 Å, with a dipole correction. Its k-mesh is 2×2 shifted for structures and 3×3 for energies, which are extrapolated from a Gaussian smearing of 0.2 eV. Each energy had a search for lower electronic states. rev-vdW-DF2's also tested for a magnet, and the other methods have spin only where it found one. Wavenumbers are with the slab held still, so by the reduced mass the stretch of a bond to one of its atoms is too low, by up to about half where that atom is much the lighter. Reactants and products are each at their lowest found, and apart, from runs that aren't among those timed here. Atoms count as bonded within 1.22 times the sum of their covalent radii plus 0.1 Å, and hollows of different stacking aren't told apart.", "search": "The learned potential PET-MAD began 18 scans and 40 guesses with the bonds half made, and refined the lowest, which it also tried at 24 other places. Another learned potential climbed from 32 copies of the lowest tops. DFT tried 3 of the lowest paths, and a lower one may exist. Moves between sites and conformers are taken to be faster than the step. One calculator jumped between all these structures, which is the likely cause of any warning on its trajectory's energy.", "known_errors": ["Against 15 barriers of small molecules on Ru, Rh, Ir and NiAl, derived from measurements (three are those of functionals that match molecular beams, one of them RPBE), the mean absolute error was 0.41 eV (46% of the mean size) in rev-vdW-DF2, 0.50 (55%) in r²SCAN+rVV10, 0.35 (39%) in optB88-vdW and 0.16 (18%) in RPBE. On average rev-vdW-DF2 put the 7 from the gas 0.56 eV (77%) too low, the 5 splittings on the surface 0.29 eV (31%) too low and the 3 recombinations 0.28 eV (22%) too high. In rev-vdW-DF2, 29 differences between them of over 0.2 eV (0.87 on average) were 58% off, and 86% had the right sign. So rev-vdW-DF2 missed our pass mark (0.2 eV and 25%, with differences under 50% off and 85% right in sign). RPBE met it. Trends between faces are barely tested. No measured case had a halogen, a precursor or a large ligand, or was on Mo or a silicide.", "In all 26 whole reactions that were checked against tabulated enthalpies (of metal halides, carbonyls and RuO₄), all four methods put the way from the gaseous precursor to the film too far uphill, by a mean 1.6 to 1.9 eV a molecule (47% to 57% of the mean size). Their spread doesn't show this error, and how it's shared among the steps is unknown.", "A random 162 steps were searched again on PET-MAD alone, about three times as hard and from another seed. In rev-vdW-DF2 its top was over 0.1 eV lower (about 14% of a typical barrier) in 24, and that much higher in 11. Only 10 of the lower ones were converged saddles that lead to the products, and those were at most 0.5 eV lower.", "As a test of the program alone, VASP made r²SCAN+rVV10 single points on the same structures for 1099 steps of smaller fragments without spin. Its barriers differed from our DFT code's by a mean 0.004 eV (0.6% of their mean size), and by at most 0.03."], "outcome": "The top is a saddle that was converged on DFT's forces, with a negative curvature along its mode. DFT relaxations from its two sides gave the structures before and after it. Those could stop at 0.05 eV/Å, so either may be a shelf and no true minimum.", "top_above_the_reactants_eV": {"r²SCAN+rVV10": 0.88, "optB88-vdW": 0.89, "RPBE": 0.87}, "reaction_energy_eV": {"rev-vdW-DF2": 0.56, "r²SCAN+rVV10": 0.65, "optB88-vdW": 0.55, "RPBE": 0.38, "range": "0.27 eV, 50% of their mean size (0.10 eV without RPBE)", "signs": "agree"}, "rates": {"about": "By transition-state theory, at kT/h over the highest in free energy of the top and the two sides, with no tunnelling, diffusion or count of equivalent paths. Where two fragments meet, a constant is per site, and is to be multiplied by both coverages. The adsorbate's atoms vibrate harmonically on a rigid slab, with imaginary modes and those under 50 cm⁻¹ raised to that, which understates the entropy of what is loosely bound.", "°C": [200, 300, 400], "forward": {"rev-vdW-DF2_zero_point_change_to_the_top_eV": -0.02, "rev-vdW-DF2_prefactor_over_the_top_at_300_°C_per_s": "1.1e+13", "log10_rate_constant_per_s": {"rev-vdW-DF2": [3.4, 5.1, 6.3], "r²SCAN+rVV10": [3.9, 5.5, 6.7], "optB88-vdW": [3.7, 5.4, 6.6], "RPBE": [4.0, 5.6, 6.7], "range": [0.6, 0.5, 0.4], "range_without_RPBE": [0.5, 0.4, 0.4]}}, "backward": {"rev-vdW-DF2_zero_point_change_to_the_top_eV": -0.01, "rev-vdW-DF2_prefactor_over_the_top_at_300_°C_per_s": "1.1e+12", "log10_rate_constant_per_s": {"rev-vdW-DF2": [8.2, 8.9, 9.4], "r²SCAN+rVV10": [9.7, 10.1, 10.4], "optB88-vdW": [8.4, 9.1, 9.5], "RPBE": [6.9, 7.8, 8.4], "range": [2.8, 2.3, 2.0], "range_without_RPBE": [1.5, 1.2, 1.0]}}}, "in_rev-vdW-DF2": {"apart": {"RuCl2*": "Ru to 2 Ru and 2 Si; Cl to 1 Ru (×2)", "RuCl*": "Ru to 2 Ru and 2 Si", "Cl*": "Cl to 2 Ru"}, "along_the_path": {"before": {"eV_against_the_top_on_the_structures_mesh": -0.59, "parting_Ru1–Cl2_Å": 2.36, "bonded": "Ru to 2 Ru and 2 Si; Cl to 1 Ru (×2)"}, "top": {"eV_against_the_top_on_the_structures_mesh": 0.0, "parting_Ru1–Cl2_Å": 3.66, "bonded": "Ru to 2 Ru and 2 Si; Cl to 1 Ru and 1 Si; Cl to 1 Ru"}, "after": {"eV_against_the_top_on_the_structures_mesh": -0.01, "parting_Ru1–Cl2_Å": 4.02, "bonded": "Ru to 2 Ru and 2 Si; Cl to 1 Ru and 1 Si; Cl to 1 Ru"}}, "at_the_top": {"bonds_to_the_slab_Å": {"Ru1–Si(s)": [2.26, 2.26], "Ru1–Ru(s)": [2.62, 2.71], "Cl2–Ru(s)": [2.48], "Cl2–Si(s)": [2.66], "Cl3–Ru(s)": [2.48]}, "own_bonds_Å": {"Ru1–Cl3": 2.41}, "bader_charge_e": -1.43, "bader_charges_e": {"Ru1": -0.44, "Cl2": -0.52, "Cl3": -0.47}, "work_function_eV": {"clean": 5.14, "with_it": 5.39}, "d_band_centre_of_the_bonded_atoms_when_clean_eV": -1.33, "moment_of_the_cell_μB": 0.79, "largest_move_of_a_slab_atom_Å": 0.26, "wavenumbers_cm-1": "37i 46 66 82 154 166 191 227 262", "structure_Å": "Ru1 0.00 0.00 1.50; Cl2 -0.97 -3.46 2.19; Cl3 -1.81 1.26 2.46; Si(s) 0.98 1.43 0.04; Si(s) -0.96 -1.28 -0.09; Ru(s) 1.73 -1.16 -0.10; Ru(s) -1.83 1.31 -0.01; Si(s) -2.59 -3.57 0.08; Ru(s) -0.02 -3.63 -0.10"}}, "run_times": ["a search for a fragment's poses with the learned potential PET-MAD (67 atoms): 308 s on 16 vCPUs (AMD EPYC).", "a search for a step's saddles with the learned potential PET-MAD (67 atoms): 401 s on 16 vCPUs (AMD EPYC).", "rev-vdW-DF2 search for a saddle and its ends in our DFT code, with the learned potential PET-MAD choosing the steps, 2 runs (67 atoms): 201 to 1,672 s each on 16 vCPUs (AMD EPYC).", "rev-vdW-DF2 relaxation of a slab in our DFT code (64 atoms): 22 s on 16 vCPUs (AMD EPYC).", "rev-vdW-DF2 single point on a slab in our DFT code, with a search for lower electronic states, 3 runs (64 to 67 atoms): 13 to 259 s each on 16 vCPUs (AMD EPYC).", "r²SCAN+rVV10 single point on a slab in our DFT code, with a search for lower electronic states, 2 runs (64 to 67 atoms): 57 to 320 s each on 16 vCPUs (AMD EPYC).", "optB88-vdW single point on a slab in our DFT code, with a search for lower electronic states, 2 runs (64 to 67 atoms): 25 to 230 s each on 16 vCPUs (AMD EPYC).", "RPBE single point on a slab in our DFT code, with a search for lower electronic states, 2 runs (64 to 67 atoms): 15 to 155 s each on 16 vCPUs (AMD EPYC).", "searches for saddles and their ends with a learned potential, and not DFT (67 atoms): 16 s on one shared H100.", "rev-vdW-DF2 force constants of an adsorbate by finite differences in our DFT code (67 atoms): 402 s on 16 vCPUs (AMD EPYC)."]}